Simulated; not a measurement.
{"series": "H replaced by F, on diamond(111), with one H on each top C atom", "what_changes": "the coverage", "about": "These values are gathered from the members' own records, and the series may have further members that aren't given here. A pair of members is compared in the methods that have both. The methods disagree on it if two put it in opposite orders, each by more than any stated margin, and it's otherwise too close to tell if one is within that margin. Signs are counted likewise. A percentage is null where the mean size is within the margin. Agreement between methods doesn't show that they're right.", "quantities": [{"quantity": "the mean energy of H(surface) + HF(g) → F(surface) + H₂(g), in eV", "methods_and_checks": ["r²SCAN+rVV10, on the lowest structures that a search on learned potentials and DFT's relaxations found. A mean or a change counts from the starting surface. RPBE, rev-vdW-DF2 and HSE06 are single points on the r²SCAN+rVV10 structures and lattice, and of those only rev-vdW-DF2 has dispersion. The cell keeps the untreated lattice, so a modified layer can be strained. Energies have no zero-point, thermal or spin–orbit terms, and none is a barrier. Against measurements, r²SCAN+rVV10 overbound atoms on metals by a mean 12% of their bonds (28% for halogens), where RPBE erred by 5%, and its shifts of levels were off by 38%. Both missed our marks. No binding energy was checked on a semiconductor."], "members": [{"member": "1.1 per nm², or 1/16 for each (1×1) cell of the unreconstructed face", "note": "The added atoms lie on the surface, and break none of its back bonds.", "r²SCAN+rVV10": 0.61, "RPBE": 0.84, "rev-vdW-DF2": 0.62, "HSE06": 0.84}, {"member": "4.6 per nm², or 1/4 for each (1×1) cell of the unreconstructed face", "note": "The added atoms lie on the surface, and break none of its back bonds.", "r²SCAN+rVV10": 0.64, "RPBE": 0.88, "rev-vdW-DF2": 0.65, "HSE06": 0.88}, {"member": "9.1 per nm², or 1/2 for each (1×1) cell of the unreconstructed face", "note": "The added atoms lie on the surface, and break none of its back bonds.", "r²SCAN+rVV10": 0.79, "RPBE": 1.05, "rev-vdW-DF2": 0.8, "HSE06": 1.03}, {"member": "13.7 per nm², or 3/4 for each (1×1) cell of the unreconstructed face", "note": "The added atoms lie on the surface, and break none of its back bonds.", "r²SCAN+rVV10": 0.95, "RPBE": 1.24, "rev-vdW-DF2": 0.98, "HSE06": 1.21}, {"member": "18.3 per nm², or 1 for each (1×1) cell of the unreconstructed face", "note": "The added atoms lie on the surface, and break none of its back bonds.", "r²SCAN+rVV10": 1.1, "RPBE": 1.41, "rev-vdW-DF2": 1.13, "HSE06": 1.37}], "agreement": {"margin": 0.03, "all methods": {"on_each_member's_sign": {"agree": 5, "disagree": 0}, "on_each_pair's_order": {"agree": 9, "disagree": 0, "too_close_to_tell": 1}}, "RPBE against r²SCAN+rVV10": {"on_each_member's_sign": {"agree": 5, "disagree": 0}, "on_each_pair's_order": {"agree": 9, "disagree": 0, "too_close_to_tell": 1}, "mean_difference": 0.266, "mean_absolute_difference_as_percent_of_the_mean_size": 32.5, "mean_absolute_difference_in_changes_between_members_as_percent_of_their_mean_size": 16.3}, "rev-vdW-DF2 against r²SCAN+rVV10": {"on_each_member's_sign": {"agree": 5, "disagree": 0}, "on_each_pair's_order": {"agree": 9, "disagree": 0, "too_close_to_tell": 1}, "mean_difference": 0.018, "mean_absolute_difference_as_percent_of_the_mean_size": 2.2, "mean_absolute_difference_in_changes_between_members_as_percent_of_their_mean_size": 4.7}, "HSE06 against r²SCAN+rVV10": {"on_each_member's_sign": {"agree": 5, "disagree": 0}, "on_each_pair's_order": {"agree": 9, "disagree": 0, "too_close_to_tell": 1}, "mean_difference": 0.248, "mean_absolute_difference_as_percent_of_the_mean_size": 30.3, "mean_absolute_difference_in_changes_between_members_as_percent_of_their_mean_size": 7.8}}}, {"quantity": "the rise of the vacuum level over the slab's inside, in eV", "methods_and_checks": ["r²SCAN+rVV10, on the lowest structures that a search on learned potentials and DFT's relaxations found. A mean or a change counts from the starting surface. RPBE, rev-vdW-DF2 and HSE06 are single points on the r²SCAN+rVV10 structures and lattice, and of those only rev-vdW-DF2 has dispersion. The cell keeps the untreated lattice, so a modified layer can be strained. Energies have no zero-point, thermal or spin–orbit terms, and none is a barrier. Against measurements, r²SCAN+rVV10 overbound atoms on metals by a mean 12% of their bonds (28% for halogens), where RPBE erred by 5%, and its shifts of levels were off by 38%. Both missed our marks. No binding energy was checked on a semiconductor."], "members": [{"member": "1.1 per nm², or 1/16 for each (1×1) cell of the unreconstructed face", "r²SCAN+rVV10": 0.32, "RPBE": 0.31, "rev-vdW-DF2": 0.3, "HSE06": 0.35}, {"member": "4.6 per nm², or 1/4 for each (1×1) cell of the unreconstructed face", "r²SCAN+rVV10": 1.31, "RPBE": 1.26, "rev-vdW-DF2": 1.24, "HSE06": 1.4}, {"member": "9.1 per nm², or 1/2 for each (1×1) cell of the unreconstructed face", "r²SCAN+rVV10": 2.59, "RPBE": 2.49, "rev-vdW-DF2": 2.48, "HSE06": 2.76}, {"member": "13.7 per nm², or 3/4 for each (1×1) cell of the unreconstructed face", "r²SCAN+rVV10": 3.71, "RPBE": 3.55, "rev-vdW-DF2": 3.57, "HSE06": 3.93}, {"member": "18.3 per nm², or 1 for each (1×1) cell of the unreconstructed face", "r²SCAN+rVV10": 4.69, "RPBE": 4.47, "rev-vdW-DF2": 4.51, "HSE06": 4.97}], "agreement": {"margin": 0.03, "all methods": {"on_each_member's_sign": {"agree": 5, "disagree": 0}, "on_each_pair's_order": {"agree": 10, "disagree": 0}}, "RPBE against r²SCAN+rVV10": {"on_each_member's_sign": {"agree": 5, "disagree": 0}, "on_each_pair's_order": {"agree": 10, "disagree": 0}, "mean_difference": -0.108, "mean_absolute_difference_as_percent_of_the_mean_size": 4.3, "mean_absolute_difference_in_changes_between_members_as_percent_of_their_mean_size": 4.8}, "rev-vdW-DF2 against r²SCAN+rVV10": {"on_each_member's_sign": {"agree": 5, "disagree": 0}, "on_each_pair's_order": {"agree": 10, "disagree": 0}, "mean_difference": -0.104, "mean_absolute_difference_as_percent_of_the_mean_size": 4.1, "mean_absolute_difference_in_changes_between_members_as_percent_of_their_mean_size": 3.5}, "HSE06 against r²SCAN+rVV10": {"on_each_member's_sign": {"agree": 5, "disagree": 0}, "on_each_pair's_order": {"agree": 10, "disagree": 0}, "mean_difference": 0.158, "mean_absolute_difference_as_percent_of_the_mean_size": 6.3, "mean_absolute_difference_in_changes_between_members_as_percent_of_their_mean_size": 5.7}}}, {"quantity": "the energy to take off CF(g), in eV", "methods_and_checks": ["r²SCAN+rVV10. Each value is one local removal from the lowest structure that a search found, with ligands from within 5 Å. What stays behind was only relaxed, so a value is an upper bound, and can jump by several eV between members with the atom that was within reach and how well its hole heals. All the methods share those structures, so their agreement doesn't make such a jump a trend in etching. None has been checked against a measurement. RPBE, rev-vdW-DF2 and HSE06 are single points on the r²SCAN+rVV10 structures and lattice, and of those only rev-vdW-DF2 has dispersion. The cell keeps the untreated lattice, so a modified layer can be strained. Energies have no zero-point, thermal or spin–orbit terms, and none is a barrier."], "members": [{"member": "1.1 per nm², or 1/16 for each (1×1) cell of the unreconstructed face", "note": "Bonds cut: 3 C–C. It had 1 of its 1 ligand already.", "r²SCAN+rVV10": 9.94, "RPBE": 8.9, "rev-vdW-DF2": 9.85, "HSE06": 10.11}, {"member": "4.6 per nm², or 1/4 for each (1×1) cell of the unreconstructed face", "note": "Bonds cut: 3 C–C. It had 1 of its 1 ligand already.", "r²SCAN+rVV10": 9.9, "RPBE": 8.85, "rev-vdW-DF2": 9.82, "HSE06": 10.07}, {"member": "9.1 per nm², or 1/2 for each (1×1) cell of the unreconstructed face", "note": "Bonds cut: 3 C–C. It had 1 of its 1 ligand already.", "r²SCAN+rVV10": 9.65, "RPBE": 8.52, "rev-vdW-DF2": 9.54, "HSE06": 9.78}, {"member": "13.7 per nm², or 3/4 for each (1×1) cell of the unreconstructed face", "note": "Bonds cut: 3 C–C. It had 1 of its 1 ligand already.", "r²SCAN+rVV10": 9.38, "RPBE": 8.11, "rev-vdW-DF2": 9.23, "HSE06": 9.47}, {"member": "18.3 per nm², or 1 for each (1×1) cell of the unreconstructed face", "note": "Bonds cut: 3 C–C. It had 1 of its 1 ligand already.", "r²SCAN+rVV10": 9.25, "RPBE": 7.89, "rev-vdW-DF2": 9.06, "HSE06": 9.3}], "agreement": {"margin": 0.03, "all methods": {"on_each_member's_sign": {"agree": 5, "disagree": 0}, "on_each_pair's_order": {"agree": 9, "disagree": 0, "too_close_to_tell": 1}}, "RPBE against r²SCAN+rVV10": {"on_each_member's_sign": {"agree": 5, "disagree": 0}, "on_each_pair's_order": {"agree": 10, "disagree": 0}, "mean_difference": -1.17, "mean_absolute_difference_as_percent_of_the_mean_size": 12.2, "mean_absolute_difference_in_changes_between_members_as_percent_of_their_mean_size": 45.3}, "rev-vdW-DF2 against r²SCAN+rVV10": {"on_each_member's_sign": {"agree": 5, "disagree": 0}, "on_each_pair's_order": {"agree": 9, "disagree": 0, "too_close_to_tell": 1}, "mean_difference": -0.124, "mean_absolute_difference_as_percent_of_the_mean_size": 1.3, "mean_absolute_difference_in_changes_between_members_as_percent_of_their_mean_size": 14.7}, "HSE06 against r²SCAN+rVV10": {"on_each_member's_sign": {"agree": 5, "disagree": 0}, "on_each_pair's_order": {"agree": 10, "disagree": 0}, "mean_difference": 0.122, "mean_absolute_difference_as_percent_of_the_mean_size": 1.3, "mean_absolute_difference_in_changes_between_members_as_percent_of_their_mean_size": 16.8}}}, {"quantity": "the energy to take off CF₂(g), in eV", "methods_and_checks": ["r²SCAN+rVV10. Each value is one local removal from the lowest structure that a search found, with ligands from within 5 Å. What stays behind was only relaxed, so a value is an upper bound, and can jump by several eV between members with the atom that was within reach and how well its hole heals. All the methods share those structures, so their agreement doesn't make such a jump a trend in etching. None has been checked against a measurement. RPBE, rev-vdW-DF2 and HSE06 are single points on the r²SCAN+rVV10 structures and lattice, and of those only rev-vdW-DF2 has dispersion. The cell keeps the untreated lattice, so a modified layer can be strained. Energies have no zero-point, thermal or spin–orbit terms, and none is a barrier."], "members": [{"member": "4.6 per nm², or 1/4 for each (1×1) cell of the unreconstructed face", "note": "Bonds cut: 3 C–C and 1 C–F. It had 1 of its 2 ligands, and took 1 from other atoms.", "r²SCAN+rVV10": 9.52, "RPBE": 8.12, "rev-vdW-DF2": 9.29, "HSE06": 9.61}, {"member": "9.1 per nm², or 1/2 for each (1×1) cell of the unreconstructed face", "note": "Bonds cut: 3 C–C and 1 C–F. It had 1 of its 2 ligands, and took 1 from other atoms.", "r²SCAN+rVV10": 8.86, "RPBE": 7.18, "rev-vdW-DF2": 8.36, "HSE06": 8.86}, {"member": "13.7 per nm², or 3/4 for each (1×1) cell of the unreconstructed face", "note": "Bonds cut: 3 C–C and 1 C–F. It had 1 of its 2 ligands, and took 1 from other atoms.", "r²SCAN+rVV10": 8.36, "RPBE": 6.57, "rev-vdW-DF2": 7.89, "HSE06": 8.31}, {"member": "18.3 per nm², or 1 for each (1×1) cell of the unreconstructed face", "note": "Bonds cut: 3 C–C and 1 C–F. It had 1 of its 2 ligands, and took 1 from other atoms.", "r²SCAN+rVV10": 7.98, "RPBE": 6.0, "rev-vdW-DF2": 7.43, "HSE06": 7.86}], "agreement": {"margin": 0.03, "all methods": {"on_each_member's_sign": {"agree": 4, "disagree": 0}, "on_each_pair's_order": {"agree": 6, "disagree": 0}}, "RPBE against r²SCAN+rVV10": {"on_each_member's_sign": {"agree": 4, "disagree": 0}, "on_each_pair's_order": {"agree": 6, "disagree": 0}, "mean_difference": -1.71, "mean_absolute_difference_as_percent_of_the_mean_size": 19.7, "mean_absolute_difference_in_changes_between_members_as_percent_of_their_mean_size": 36.1}, "rev-vdW-DF2 against r²SCAN+rVV10": {"on_each_member's_sign": {"agree": 4, "disagree": 0}, "on_each_pair's_order": {"agree": 6, "disagree": 0}, "mean_difference": -0.438, "mean_absolute_difference_as_percent_of_the_mean_size": 5.0, "mean_absolute_difference_in_changes_between_members_as_percent_of_their_mean_size": 19.3}, "HSE06 against r²SCAN+rVV10": {"on_each_member's_sign": {"agree": 4, "disagree": 0}, "on_each_pair's_order": {"agree": 6, "disagree": 0}, "mean_difference": -0.02, "mean_absolute_difference_as_percent_of_the_mean_size": 0.7, "mean_absolute_difference_in_changes_between_members_as_percent_of_their_mean_size": 13.3}}}, {"quantity": "the energy to take off CF₄(g), in eV", "methods_and_checks": ["r²SCAN+rVV10. Each value is one local removal from the lowest structure that a search found, with ligands from within 5 Å. What stays behind was only relaxed, so a value is an upper bound, and can jump by several eV between members with the atom that was within reach and how well its hole heals. All the methods share those structures, so their agreement doesn't make such a jump a trend in etching. None has been checked against a measurement. RPBE, rev-vdW-DF2 and HSE06 are single points on the r²SCAN+rVV10 structures and lattice, and of those only rev-vdW-DF2 has dispersion. The cell keeps the untreated lattice, so a modified layer can be strained. Energies have no zero-point, thermal or spin–orbit terms, and none is a barrier."], "members": [{"member": "4.6 per nm², or 1/4 for each (1×1) cell of the unreconstructed face", "note": "Bonds cut: 4 C–F, 3 C–C and 1 C–H. It had none of its 4 ligands, and took 4 from other atoms. Its own record lists a doubt.", "r²SCAN+rVV10": 10.36, "RPBE": 8.93, "rev-vdW-DF2": 10.44, "HSE06": 10.21}, {"member": "9.1 per nm², or 1/2 for each (1×1) cell of the unreconstructed face", "note": "Bonds cut: 3 C–F and 3 C–C. It had 1 of its 4 ligands, and took 3 from other atoms. Its own record lists a doubt.", "r²SCAN+rVV10": 8.7, "RPBE": 6.95, "rev-vdW-DF2": 8.62, "HSE06": 8.56}, {"member": "13.7 per nm², or 3/4 for each (1×1) cell of the unreconstructed face", "note": "Bonds cut: 3 C–F and 3 C–C. It had 1 of its 4 ligands, and took 3 from other atoms.", "r²SCAN+rVV10": 7.68, "RPBE": 5.62, "rev-vdW-DF2": 7.42, "HSE06": 7.42}, {"member": "18.3 per nm², or 1 for each (1×1) cell of the unreconstructed face", "note": "Bonds cut: 3 C–F and 3 C–C. It had 1 of its 4 ligands, and took 3 from other atoms. Its own record lists a doubt.", "r²SCAN+rVV10": 6.75, "RPBE": 4.49, "rev-vdW-DF2": 6.56, "HSE06": 6.39}], "agreement": {"margin": 0.03, "all methods": {"on_each_member's_sign": {"agree": 4, "disagree": 0}, "on_each_pair's_order": {"agree": 6, "disagree": 0}}, "RPBE against r²SCAN+rVV10": {"on_each_member's_sign": {"agree": 4, "disagree": 0}, "on_each_pair's_order": {"agree": 6, "disagree": 0}, "mean_difference": -1.87, "mean_absolute_difference_as_percent_of_the_mean_size": 22.4, "mean_absolute_difference_in_changes_between_members_as_percent_of_their_mean_size": 23.6}, "rev-vdW-DF2 against r²SCAN+rVV10": {"on_each_member's_sign": {"agree": 4, "disagree": 0}, "on_each_pair's_order": {"agree": 6, "disagree": 0}, "mean_difference": -0.113, "mean_absolute_difference_as_percent_of_the_mean_size": 1.8, "mean_absolute_difference_in_changes_between_members_as_percent_of_their_mean_size": 9.5}, "HSE06 against r²SCAN+rVV10": {"on_each_member's_sign": {"agree": 4, "disagree": 0}, "on_each_pair's_order": {"agree": 6, "disagree": 0}, "mean_difference": -0.227, "mean_absolute_difference_as_percent_of_the_mean_size": 2.7, "mean_absolute_difference_in_changes_between_members_as_percent_of_their_mean_size": 6.5}}}]}